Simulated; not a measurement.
{"formula": "TaV2Sn", "space_group": "P4/mmm", "property": "relaxed structure and formation energy", "method": {"name": "r²SCAN", "program": "dft", "known_error": "On magnetic metals in our tests, it missed measured formation enthalpies by 0.08 eV per atom and volumes by 2% on average. Its competing phases and elements may have used any of our builds. Put on one zero, their energies agreed within 0.13 meV per atom in nine of ten, but about one magnetic run in fifty ended in another state."}, "notes": ["A learned potential took the relaxation's first steps, and DFT finished it. No distortion of lower symmetry was looked for, except any that an order of spins or orbitals brings, so the crystal may be unstable against one.", "The values with spin–orbit coupling rest on a further run, with no atom moved and the spins started along c. All the others leave it out.", "The hull is built from a list of measured and predicted phases of these elements, in the same method. Most of those were relaxed by a learned potential and then loosely by DFT, which in a few left the potential's cell as it was.", "In our tests the cohesive energies of 22 transition metals missed by 0.4 eV per atom on average, and a compound carries its elements' errors in proportion.", "The states at the Fermi level are averaged over about 0.1 eV.", "The formation energy is relative to bcc Ta, bcc V and grey Sn.", "Our list of phases has no other structure of this formula, so none was compared.", "r²SCAN puts grey tin, the reference for Sn, about 0.1 eV per atom too far below white tin, the metal (against the real difference in Mehl et al., arXiv:2010.07168). So a metal's formation energy can be about 0.1 eV too high for each Sn atom, as our fit to measured intermetallics also finds, with a wide scatter. That changes its energy above the hull only where elemental Sn is a competing phase.", "r²SCAN can give a metal moments that are too large, or that the real one lacks, and can choose the wrong order.", "r²SCAN's large moments on V made several metals' volumes over 5% too large in our tests."], "structure": {"cell": {"a": 3.351, "c": 5.998}, "sites": [["Ta", "1a", 0, 0, 0], ["V", "2h", 0.5, 0.5, 0.233], ["Sn", "1b", 0, 0, 0.5]], "relaxed_in": "r²SCAN", "before_relaxation": {"source": "a calculated one from the Alexandria database", "space_group": "P4/mmm", "cell": {"a": 3.333, "c": 5.982}, "sites": [["Ta", "1a", 0, 0, 0], ["V", "2h", 0.5, 0.5, 0.2319], ["Sn", "1b", 0, 0, 0.5]]}}, "values": {"formation_energy_eV_per_atom": -0.104, "energy_above_hull_meV_per_atom": 42, "cohesive_energy_eV_per_atom": 5.24, "band_gap_eV": 0.0, "states_at_fermi_level_per_eV_per_atom": 0.51, "unenhanced_sommerfeld_coefficient_mJ_per_K2_per_mol_of_atoms": 1.2, "density_g_per_cm3": 9.9, "volume_Å3_per_atom": 16.84, "magnetic_order": "antiferromagnetic", "kind_of_order_is_decided_in_this_method": true, "net_moment_μB_per_formula_unit": 0.0, "formation_energy_with_spin_orbit_eV_per_atom": -0.104, "band_gap_with_spin_orbit_eV": 0.0, "states_at_fermi_level_with_spin_orbit_per_eV_per_atom": 0.52, "dimensions_of_bonding": 3, "is_polar": false, "nearest_neighbours_Å": {"Ta–V": 2.75, "V–Sn": 2.86}, "neighbours": {"Ta": "8 V at 2.75 Å, 2 Sn at 3.00 Å and 4 Ta at 3.35 Å", "V": "4 Ta at 2.75 Å, 6 V (1 at 2.80, 1 at 3.20 and 4 at 3.35 Å) and 4 Sn at 2.86 Å", "Sn": "8 V at 2.86 Å, 2 Ta at 3.00 Å and 4 Sn at 3.35 Å"}, "lowest_mixture_of_other_formulas": [{"formula": "V2Sn", "space_group": "I4/mmm", "share_of_atoms": 0.609, "formation_energy_eV_per_atom": -0.17, "structure_is_from": "OQMD"}, {"formula": "Ta13Sn3", "space_group": "Pmmm", "share_of_atoms": 0.25, "formation_energy_eV_per_atom": -0.091, "structure_is_from": "our own calculations"}, {"formula": "TaV2", "space_group": "P6_3/mmc", "share_of_atoms": 0.141, "formation_energy_eV_per_atom": -0.136, "structure_is_by_analogy": true}], "energy_above_that_mixture_meV_per_atom": 42}, "notes_on_the_results": {"notes": ["The TaV₂ in the mixture lies 15 meV per atom below a measured form, which is in space group Fd-3m (COD 1527465)."]}, "run_times": {"relaxation_and_ground_state": ["The learned potential PET-OMat, first guess at the structure, which DFT may not use (4 atoms): 10 s on 4 vCPUs (AMD EPYC).", "r²SCAN single point, 14 runs: from 6 s (4 atoms, 648 k-points, light settings) to 28 s (8 atoms, 360 k-points, spin-polarised, light settings) on 4 vCPUs (AMD EPYC), summing to 3.2 min.", "r²SCAN relaxation, 5 runs (4 atoms, 576 k-points, spin-polarised): from 15 s to 20 s (both of those: 6 steps) on 4 vCPUs (AMD EPYC), summing to 88 s.", "r²SCAN relaxation, 3 runs (spin-polarised): from 14 s (8 atoms, 288 k-points, 6 steps) to 16 s (4 atoms, 3,150 k-points, 5 steps) on 16 vCPUs (AMD EPYC), summing to 45 s.", "r²SCAN single point, 4 runs (8 atoms, spin-polarised, light settings): from 40 s (360 k-points) to 4.0 min (400 k-points) on 4 vCPUs (AMD EPYC), summing to 9.6 min.", "r²SCAN single point with band energies (8 atoms, 640 k-points, bands at 160 k-points, spin-polarised): 15 s on 16 vCPUs (AMD EPYC).", "r²SCAN single point with density of states (8 atoms, 180 k-points, 1,440-point k-mesh for the density of states, spin-polarised): 11 s on 16 vCPUs (AMD EPYC).", "r²SCAN+SOC single point with density of states (8 atoms, 180 k-points, 1,440-point k-mesh for the density of states): 30 s on 16 vCPUs (AMD EPYC).", "Together these used 84 vCPU-minutes."]}}